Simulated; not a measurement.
{"formula": "BaIr2O6", "space_group": "R3", "property": "magnetic ground state among collinear orders", "method": {"name": "r²SCAN", "program": "The DFT code, and the DFT code for spin–orbit coupling, in r²SCAN's locally collinear form", "known_error": "On oxides and halides that come out as metals without a U in our tests, it told rightly whether a magnet has a net moment or is an antiferromagnet in 25 of 44, and gave moments to 32 of 38 that have no magnetic order. Its competing phases and elements may have used one too. Put on one zero, their energies agreed within 0.13 meV per atom in nine of ten, but about one magnetic run in fifty ended in another state."}, "notes": ["The moments are spins alone, and a site's is that within a sphere whose radius is about 0.4 of its atom's shortest bond. That holds only a third to three quarters of a 4d or 5d ion's spin.", "A label such as Ir1 counts that element's sites, in the structure's order.", "The values with spin–orbit coupling rest on a further run, with no atom moved and the spins started along c. All the others leave it out.", "Without a U, r²SCAN can turn an insulating oxide or halide with moments into a metal.", "The magnetic orders were compared without spin–orbit coupling, which is strong on Ir, and can change which is lowest.", "r²SCAN can give a metal moments that are too large, or that the real one lacks, and can choose the wrong order."], "caution": "Some of these results are doubtful; see the notes after them.", "values": {"magnetic_order": "antiferromagnetic", "kind_of_order_is_decided_in_this_method": true, "net_moment_μB_per_formula_unit": 0.0, "site_moments_μB": {"Ir1": [0.47, -0.47], "Ir2": [0.15, -0.15], "O2": [0.03, -0.03], "O3": [0.04, -0.04], "O4": [0.16, -0.16], "O5": [0.14, -0.14], "O6": [0.07, -0.07]}, "with_spin_orbit": {"sizes_of_spin_moments_μB": {"Ir": {"from": 0.1, "to": 0.32}, "O": {"from": 0.01, "to": 0.11}}}, "without_it_on_the_same_k_points": {"sizes_of_spin_moments_μB": {"Ir": {"from": 0.14, "to": 0.46}, "O": {"from": 0.02, "to": 0.16}}}, "list_of_orders": [{"order": "spins opposed in all of the Ir1–Ir2 pairs at 3.50 Å, all at 3.52 Å and all of the Ir1–Ir1 pairs at 3.58 Å", "energy_meV_per_magnetic_atom": -14.0}, {"order": "no moments", "energy_meV_per_magnetic_atom": 0}]}, "structure": {"cell": {"a": 13.362, "c": 8.107}, "sites": [["Ba", "9b", 0.089, 0.5469, 0], ["Ir", "9b", 0.0569, 0.6059, 0.5564], ["Ir", "9b", 0.1168, 0.389, 0.6781], ["O", "9b", 0.0018, 0.6401, 0.7638], ["O", "9b", 0.0065, 0.3491, 0.1586], ["O", "9b", 0.0783, 0.2079, 0.0207], ["O", "9b", 0.0876, 0.5448, 0.3555], ["O", "9b", 0.1973, 0.7504, 0.5379], ["O", "9b", 0.2116, 0.7871, 0.8811]], "relaxed_in": "r²SCAN", "starting_structure": "a calculated one from the Materials Project"}, "ground_state": {"method": "r²SCAN", "program": "The DFT code, and the DFT code for spin–orbit coupling, in r²SCAN's locally collinear form", "energy_above_hull_meV_per_atom": 44}, "notes_on_the_results": {"notes": ["By their coarse meshes of k-points, the list's energies can be several meV off.", "Another structure of this formula, one from OQMD in space group P-31m, lies 23 meV per atom below the crystal.", "Spins are opposed in all of the Ir1–Ir1 pairs at 3.59 Å. The spins form alternating (001) layers, 2.7 Å apart.", "This is the lowest state found from 16 collinear starts. The list's distances and energies, per magnetic atom, are from rougher runs with fewer k-points, on the structure relaxed from parallel spins. The order that ends lowest has all of Ir1–Ir1 at 3.58 Å opposed. With the two compared states relaxed and with the full k-points, this state lies 19.0 meV per magnetic atom below the state without moments. The atoms that count as magnetic here are half of the Ir.", "By the formula's charges, its Ir has four 5d electrons, and in an octahedron spin–orbit coupling usually leaves such an ion with no moment (J = 0). So the real crystal may well have no moments on Ir, and no order of them. In our tests K₂OsBr₆ and Ba₂YIrO₆ kept their moments even with the coupling, though both are really non-magnetic (Warzanowski et al., doi:10.1103/PhysRevB.108.125120, 2023; and Hammerath et al., arXiv:1707.06027, 2017).", "The run with the coupling was started afresh, and also from larger moments. The starts ended within 0.1 meV per atom of each other, and the first is given. With the coupling, single spins ended up to 70° from their starting order and axis, so its changes include that.", "With spin–orbit coupling, Ir's spin density can point many ways within each atom, and r²SCAN has no unique form for that. The run with it takes the locally collinear form, which follows the spin's direction at each point. The gap and Ir's spin can depend strongly on that choice, and on the code. The projected form, which is the DFT code's default and takes only the spin along one axis, tends to give narrower gaps, and the multicollinear form wider ones. None is known to be the most accurate.", "The integral of the spin density's size, whatever its direction, is 1.10 μB per formula unit with the coupling and 1.47 without it."]}}